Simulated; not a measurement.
{"formula": "InGa2N3", "space_group": "Cmc2_1", "property": "point defect", "of": {"defect": "Si on Ga's site"}, "method": {"name": "DD-RSH-CAM supercell at one k-point, with the atoms held where r²SCAN left them after a search in PBEsol, and corrected for its size", "program": "VASP 6.6.1, with our DFT code for the band gap and the permittivities, and pydefect 0.10.1 for the correction", "known_error": "Seventeen donors' levels were 0.19 eV from measured ones on average, but the six deeper than 0.1 eV were 0.4 off and the worst 1.7."}, "notes": ["Charges from +1 to −1 were calculated, in a supercell of 72 atoms whose images lie 9.9 Å apart. There, at one mean-value k-point, away from Γ, VASP relaxed ten defect structures with PBEsol, and then, with r²SCAN, the best at each charge that the defect held. A relaxation stops, often at its first step in the second functional, once it is predicted to gain under 4 meV more in the first or 8 meV in the second, and that gain is counted. One that runs out of steps may have up to 50 meV left. The size correction (after Kumagai and Oba) uses a static permittivity of 10.6 to 12.0 by axis.", "Only the nearest neighbours are listed, so longer bonds may be left out.", "A shallow level's depth isn't the hybrid's own, since the model takes its mass and permittivity from the study in r²SCAN.", "The remaining notes are on the crystal's structure and ground state.", "The gap in r²SCAN is typically 20 to 30% too narrow, by our tests."], "caution": "Some of these results are doubtful; see the notes after them.", "values": {"host_band_gap_eV": 2.42, "stable_charges": [1, 0], "further_charges_may_be_stable": true, "transition_levels": [{"charges": "+1/0", "above_valence_band_eV": 2.41, "below_conduction_band_eV": 0.02, "kind": "shallow donor"}]}, "structure": {"cell": {"a": 9.919, "b": 5.72, "c": 5.335}, "sites": [["In", "4a", 0, 0.1751, 0], ["Ga", "8b", 0.1705, 0.3366, 0.4968], ["N", "4a", 0, 0.1926, 0.5935], ["N", "8b", 0.1804, 0.3467, 0.1304]], "relaxed_in": "r²SCAN", "starting_structure": "a calculated one from the Materials Project"}, "ground_state": {"method": "r²SCAN", "program": "our DFT code", "energy_above_hull_meV_per_atom": 12, "magnetic_order": "none"}, "notes_on_the_results": {"notes": ["VASP then ran DD-RSH-CAM on two of the defect's structures and on the perfect cell, with the atoms held. Those are the states that were stable in r²SCAN or might become so, and the hybrid hasn't tested any other charge. The valence-band top is the perfect cell's highest level, moved by r²SCAN's step from its k-point to the true top, and the gap of 2.4 eV is DD-RSH-CAM's by our DFT code. DD-RSH-CAM's share of exact exchange falls from 100% at short range to 16% at long range, which is the inverse of the crystal's electronic permittivity, and is half way between at 0.3 Å.", "As the Fermi level rises through the gap, the defect's charge goes from +1 to 0. (+1/0) is shallow: no deeper state of its electron was found, and a hydrogen-like model with a calculated band mass of 0.15 free-electron masses binds it by roughly 0.016 eV. No negative state was found to be stable in the gap.", "Counting from the valence-band top, the study from r²SCAN's energies, in HSE06's gap of 2.2 eV, has (+1/0) shallow, about 0.016 eV from the conduction-band bottom by a hydrogen-like model.", "At a charge of +1, it has 4 N at 1.78 Å, where Ga had 4 N at 1.95 Å.", "In DD-RSH-CAM some of the charge is in a band at a charge of 0, so that state is left out.", "At a charge of −1 the extra electrons spread widely from each of the search's usual starting structures that settled in PBEsol, whose conduction band lies too low. So four distorted starting structures were relaxed again at a k-point where that band lies 0.89 eV higher. None gave a settled structure with those electrons localised in the gap. A DX centre isn't ruled out.", "These further numbers aren't settled. A state at a charge of 0 isn't counted, since some of the charge is in a band. If it is counted, then by DD-RSH-CAM's own states, at +1 and 0, (+1/0) lies 0.75 eV inside the conduction band. The energy of so spread an electron depends on the cell. At its one k-point, the perfect crystal's lowest empty level lies 1.28 eV above the conduction-band bottom, and the electron gains up to 0.30 eV by exchange with itself."]}, "run_times": {"this_property": ["Our DFT code, r²SCAN DFPT permittivity and Born charges with their ground state (12 atoms, 144 k-points, 576-point k-mesh for the density and further k-points of its own for the field's response): 9.1 min on 4 vCPUs (Intel Xeon Platinum 8488C).", "Our DFT code, RPA@r²SCAN dielectric matrix at one q-point with its ground state (12 atoms, 4 k-points, 631 empty bands, 150 eV screening cutoff): 9 s on 16 vCPUs (AMD EPYC).", "Our DFT code, DD-RSH-CAM single point (12 atoms, 90 k-points): 48 s on 16 vCPUs (AMD EPYC).", "Our DFT code, r²SCAN single point (12 atoms, 72 k-points): 5 s on 4 vCPUs (Intel Xeon 6975P-C).", "Our DFT code, HSE06 single point (12 atoms, 90 k-points): 46 s on 16 vCPUs (AMD EPYC).", "Our DFT code, r²SCAN single point with band energies (12 atoms, 150 k-points, bands at 4 k-points): 10 s on 4 vCPUs (AMD EPYC 9R45).", "Our DFT code, r²SCAN DFPT Γ-point phonons, permittivity and Born charges with their ground state (12 atoms, 144 k-points, 576-point k-mesh for the density and further k-points of its own for the field's response): 6.2 min on 4 vCPUs (AMD EPYC).", "pydefect, finite-size charge corrections, 10 runs: 1 to 4 s each on 4 vCPUs (AMD EPYC), summing to 28 s.", "Its runs, timed or not, include those on the perfect crystal, and the semilocal search for the defect's structures."]}}